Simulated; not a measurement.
{"formula": "Ni3Sb", "space_group": "Pm-3m", "property": "a calculation that gave no result", "of": {"calculation": "the spins' linear response", "settings": {"transition": "Curie", "functional": "r2SCAN"}}, "method": {"name": "the spins' linear response, for the crystal as relaxed in r²SCAN", "program": "dft"}, "caution": "The crystal's structure or ground state is in some doubt; see the notes after the results.", "structure": {"cell": {"a": 3.693}, "sites": [["Ni", "3c", 0, 0.5, 0.5], ["Sb", "1a", 0, 0, 0]], "relaxed_in": "r²SCAN", "starting_structure": "a calculated one from the Open Quantum Materials Database"}, "ground_state": {"method": "r²SCAN", "program": "dft", "energy_above_hull_meV_per_atom": 40, "magnetic_order": "ferromagnetic", "kind_of_order_is_decided_in_this_method": false}, "notes_on_the_results": {"notes": ["The calculation in r²SCAN gave no ordering temperature. In this calculation the moments die, so there is nothing to couple.", "The remaining notes are on the crystal's structure and ground state.", "Another structure of this formula, one built by analogy with a form of Pt₃Sb, in space group I4/mmm, lies 19 meV per atom below the crystal.", "Another structure of this formula, a measured one (COD 1537947) in space group Pmmn, lies 12 meV per atom below the crystal.", "The magnetic order is undecided, since the lowest states are too close to rank with confidence. DFT often gives a metal weak moments that the real one lacks, so this one's may not be real."]}, "run_times": {"this_calculation": ["r²SCAN single point (4 atoms, 250 k-points, spin-polarised, light settings): 6 s on 4 vCPUs (Intel Xeon)."]}}